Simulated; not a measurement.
{"material": "amorphous La₄₅Te₅₅ oxide", "nominal_atomic_percent": {"La": 16.22, "O": 63.96, "Te": 19.82}, "how_its_cells_were_made": "The learned potential PET-MAD-S 1.6 cooled 6 melts of about 99 atoms (starting temperature 3400 to 3800 K) at 75 to 83 K/ps, with its pressure corrected to DFT's, to 45% of their starting temperature, and then to 300 K in a few ps. VASP, in r²SCAN+rVV10 without spin, then relaxed each glass's atoms and volume at 0 K. Springs kept the hot anions from pairing. So fast a quench leaves more disorder than a real glass has, and the composition may really crystallise or unmix.", "cell": "Number 3 of 6. One cell's values scatter about the glass's.", "atoms_in_the_cell": {"La": 16, "O": 62, "Te": 19}, "structure": {"method": "A learned potential's quench, last relaxed in r²SCAN+rVV10 by our DFT code.", "cubic_cell_side_angstrom": 11.803, "positions_angstrom": {"La": [[10.69, 10.25, 5.23], [2.46, 4.03, 0.92], [1.61, 8.24, 2.0], [7.41, 7.78, 4.64], [1.2, 9.37, 10.48], [1.63, 0.45, 7.23], [3.95, 6.77, 10.33], [5.71, 1.56, 1.7], [9.87, 5.65, 1.22], [5.77, 0.87, 6.48], [10.17, 10.78, 1.1], [11.16, 2.37, 10.6], [5.36, 4.9, 6.54], [5.38, 5.66, 2.07], [3.26, 2.53, 4.32], [9.54, 1.75, 6.93]], "O": [[7.91, 2.91, 9.15], [5.1, 7.35, 5.33], [11.46, 4.38, 9.28], [9.29, 6.81, 11.13], [1.86, 7.79, 8.72], [0.11, 9.39, 0.76], [10.73, 3.75, 6.38], [7.48, 5.04, 0.98], [0.11, 4.77, 0.12], [2.4, 1.58, 2.1], [6.33, 4.84, 4.07], [7.51, 0.43, 7.96], [8.24, 0.78, 1.36], [2.9, 6.25, 2.72], [6.48, 7.95, 2.39], [11.69, 6.37, 2.64], [11.48, 0.74, 5.53], [10.79, 1.44, 1.13], [4.63, 6.95, 7.92], [8.56, 9.49, 11.5], [7.51, 2.56, 3.11], [9.26, 3.71, 11.39], [7.71, 5.66, 5.98], [3.83, 9.24, 9.92], [3.43, 4.88, 5.06], [1.54, 3.98, 3.23], [2.39, 7.49, 6.11], [5.41, 1.71, 8.92], [6.54, 2.77, 11.52], [11.28, 8.99, 8.8], [2.62, 10.53, 2.51], [2.36, 11.47, 9.65], [4.1, 11.2, 7.61], [4.75, 2.72, 6.09], [9.42, 0.84, 9.63], [11.45, 11.33, 3.15], [4.45, 3.36, 2.25], [4.85, 0.63, 3.95], [9.61, 8.17, 5.49], [4.03, 0.57, 0.11], [9.98, 1.86, 3.71], [4.29, 5.21, 0.16], [0.02, 8.48, 4.07], [6.62, 10.08, 5.08], [10.73, 11.41, 7.58], [1.77, 7.27, 11.57], [1.48, 2.61, 5.96], [4.13, 8.2, 1.04], [2.82, 2.4, 8.34], [8.67, 11.77, 5.43], [11.28, 11.15, 10.49], [6.46, 7.48, 11.1], [9.17, 6.73, 3.28], [8.83, 10.02, 3.27], [2.19, 4.99, 10.15], [7.56, 2.88, 5.96], [1.62, 2.06, 11.41], [1.07, 9.84, 6.71], [2.5, 0.15, 4.94], [0.02, 2.07, 8.18], [5.37, 10.55, 2.4], [4.8, 4.48, 8.88]], "Te": [[0.7, 8.11, 7.3], [7.59, 11.25, 3.97], [5.73, 9.15, 1.15], [4.04, 2.94, 9.6], [10.03, 10.69, 9.14], [7.38, 1.21, 9.69], [2.21, 0.52, 0.58], [8.0, 4.21, 4.69], [10.76, 6.92, 4.36], [0.5, 5.79, 10.34], [3.76, 10.81, 3.97], [0.03, 1.26, 3.75], [0.57, 3.7, 7.28], [8.1, 8.05, 10.39], [4.09, 8.21, 6.65], [7.5, 4.3, 10.98], [1.93, 5.56, 4.18], [9.15, 2.32, 1.98], [4.19, 11.04, 9.51]]}}, "density": {"method": "The volume that VASP's r²SCAN+rVV10 gave after the learned potential's quench.", "known_error": "It was 4% from the measured density (root mean square) in 45 oxide glasses and dense films.", "g_per_cm3": 5.69}, "thermal_conductivity": {"method": "Calculated by the harmonic theory of Allen and Feldman, in r²SCAN+rVV10 without spin, by our plane-wave PAW DFT code. That relaxed the cell's atoms again at its volume, to 0.003 eV/Å, and found its force constants by perturbation theory, at 500 eV and Γ. They were interpolated to 4×4×4 wavevectors, with the long-ranged forces of the Born charges. A mode's diffusivity sums its couplings to the others by the heat flux, and we gave that sum's delta function a Gaussian's standard deviation of 0.82 meV, which is four spacings of the lower half of the modes. The modes have Bose–Einstein statistics, and the structure is frozen at every temperature. Anharmonicity, the long free paths of sound waves, any electrons' heat and a film's interfaces are left out.", "known_error": "It usually reads low, and it failed its check on films. For about 55 bulk oxide glasses at room temperature, it gave a median 0.8 of the measured value, and 0.65 to 1.1 for eight in ten. About a quarter of those were measured as diffusivities, which we multiplied by our own heat capacities. For 19 oxide and nitride films the median was 0.8 too, but that range was 0.5 to 1.6, and it predicted the changes between one laboratory's films no better than assuming none. In–Zn and In–Ga–Zn oxides read 0.45 to 0.75, and no oxide of Hf or Zr could be checked. Other temperatures are nearly unchecked, and the cold values can be much lower still, as Si₃N₄'s was at 100 K.", "at_300_k_w_per_m_k": 0.507, "along_x_y_and_z_at_300_k_w_per_m_k": [0.54, 0.507, 0.475], "by_temperature_w_per_m_k": {"100 K": 0.313, "150 K": 0.394, "200 K": 0.447, "250 K": 0.482, "300 K": 0.507, "400 K": 0.538, "500 K": 0.554, "600 K": 0.564}}, "dielectric_response": {"method": "Perturbation theory in r²SCAN+rVV10 by our DFT code, on a shifted 2×2×2 mesh, with the ions' part from the harmonic modes at Γ. One soft mode can dominate that part in a cell.", "known_error": "These weren't themselves checked against measurements. In 356 oxide cells both constants were a median 2% above those of a method in VASP, whose static constant erred by about 25% against measured oxides. That one was 1.6 to 1.8 times too high for five of nine films with much La or Zr, and only 0.4 to 0.6 of the four highest measured constants, those of Nb₂O₅, SrTa₂O₆, LaLuO₃ and a bismuth borate.", "electronic_dielectric_constant": 4.08, "static_dielectric_constant": 21.8, "mean_born_charges_e": {"La": 4.24, "O": -2.19, "Te": 3.58}}, "run_times": ["r²SCAN+rVV10 relaxation, perturbation theory with a field and Allen–Feldman sums in our DFT code (97 atoms): 843 s on 16 vCPUs (AMD EPYC)."]}